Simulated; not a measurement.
{"formula": "CsYZnSe3", "space_group": "Cmcm", "property": "the gap's shift by zero-point motion and by warming, and its slope", "method": {"name": "the gap with temperature, starting from the crystal as relaxed in r²SCAN+rVV10", "program": "VASP 6.6.1; our DFT code; the learned potential PET-OMAD; the learned potential PET-MAD", "settings": {"functional": "r2SCAN"}, "run_in": "r²SCAN", "by_quantity": ["band gap: r²SCAN+rVV10's gap plus its shift to 300 K, by r²SCAN's harmonic phonons, and in part a learned potential's expansion of a structure that it relaxed and DFT didn't", "slope of the gap with temperature, zero-point shift of the gap: r²SCAN's harmonic phonons, and in part a learned potential's expansion of a structure that it relaxed and DFT didn't"], "in_general": "Second-order perturbation theory (Allen, Heine and Cardona, non-adiabatic) shifts the ground state's band edges by PBEsol's or r²SCAN's harmonic phonons, corrected for long polar waves. Thermal expansion comes from a learned potential, which relaxes the crystal itself, and its effect from the ground state's method. Anharmonicity, spin–orbit coupling and excitons are omitted. PBE's zero-point shifts mostly lie within 25% of measured ones (Miglio and others, 2020), and slopes are usually too gentle. A run that names no functional takes r²SCAN where the tool allows that for the crystal, and otherwise PBEsol. In our tests on 15 crystals, r²SCAN's zero-point shifts were 40% over measured ones at the median. PBEsol's shifts are ABINIT's or Quantum ESPRESSO 7.5's, with our own pseudopotentials. r²SCAN's are VASP's, from displaced supercells. Our scripts join the sums and work out α, the expansion, supercells' force constants and, outside ABINIT, the longest waves."}, "values": {"zero-point_shift_of_the_gap_with_r²SCAN's_phonons_in_meV": -108, "shift_of_the_gap_at_300_K_from_the_static_crystal's_with_r²SCAN's_phonons_in_meV": -170, "change_of_the_gap_with_temperature_near_300_K_with_r²SCAN's_phonons_in_meV/K": -0.323, "change_of_the_gap_with_temperature_near_300_K_at_a_fixed_lattice_with_r²SCAN's_phonons_in_meV/K": -0.448, "zero-point_shift_of_the_gap_at_a_fixed_lattice_with_r²SCAN's_phonons_in_meV": -121, "shift_of_the_gap_at_300_K_at_a_fixed_lattice_with_r²SCAN's_phonons_in_meV": -214, "band_gap_at_300_K_with_r²SCAN's_phonons_in_eV": 2.38, "Fröhlich_coupling_α_of_the_more_strongly_coupled_carrier_with_r²SCAN's_phonons": 2.2}, "structure": {"cell": {"a": 4.129, "b": 15.784, "c": 10.908}, "sites": [["Cs", "4c", 0, 0.2589, 0.25], ["Y", "4a", 0, 0, 0], ["Zn", "4c", 0, 0.5409, 0.25], ["Se", "4c", 0, 0.946, 0.25], ["Se", "8f", 0, 0.3807, 0.5587]], "relaxed_in": "r²SCAN+rVV10", "starting_structure": "a measured one from the Crystallography Open Database"}, "notes_on_the_results": {"notes": ["The gap with temperature, by the non-adiabatic theory of Allen, Heine and Cardona in VASP, with r²SCAN's electrons and harmonic phonons in the ground state's own cell. Between the ground state's band edges this calculation has a gap of 2.60 eV.", "At a fixed lattice, zero-point motion moves the valence edge (at Γ) by +61 meV and the conduction edge (at the zone-boundary point k = (0, 1, 0)) by −60, and so the gap by −121. At 300 K these are +109, −105 and −214 meV.", "For comparison, the long-range field of polar phonons alone would bind a hole by 50 meV (α = 2.2, with ⟨√m⟩² = 0.81 electron masses), and an electron by 49 meV (α = 2.1, with ⟨√m⟩² = 0.75 electron masses). That is Fröhlich's αħω, with ε∞ = 5.0, ε₀ = 10.2 and a mean polar phonon of 23 meV. The Born charges and ε∞ are by perturbation theory in our DFT code, with r²SCAN.", "The phonons' mean energy is 16 meV. The atoms' root mean square displacements along one axis at 0 and 300 K are, in pm: Zn 4.9 and 11.8; Se 4.4 and 10.6; Y 4.2 and 10.3; Cs 4.9 and 15.0.", "The thermal expansion is by the quasi-harmonic approximation to first order, in the learned potential PET-OMAD, on a structure that the potential relaxed and DFT didn't. Put on the ground state's own cell, it changes the volume by +0.51% at 0 K and +2.34% at 300 K, by which temperature it has changed a by +0.59%, b by +1.16% and c by +0.57%. In r²SCAN+rVV10 that moves the gap by +12 and +44 meV, with a slope of +0.124 meV/K near 300 K. A second learned potential, PET-MAD, gives its own expansion, likewise of a structure that it relaxed, by which the gap in r²SCAN+rVV10 moves by +11 and +40 meV, with a slope of +0.117 meV/K. Such potentials' expansions are typically 10 to 20% off measurement, and they often err on which axis expands more.", "In all, the gap lies −108 meV from the static crystal's at 0 K, and −170 meV at 300 K. Near 300 K it changes by −0.323 meV/K: −0.448 by vibrations and +0.124 by expansion. With r²SCAN+rVV10's static gap of 2.55 eV, that leaves 2.38 eV at 300 K.", "The phonons were calculated in one supercell, of 72 atoms and with one wave vector for its electrons, and interpolated to a mesh of 18×18×8, with a correction for longer polar waves. Halving that mesh moves the shifts at 0 and 300 K by 24 and 28 meV, and the slope by 0.01 meV/K. The sum's broadening, of 20 meV, makes the polar phonons' part of the slope a tenth or two too steep. The conduction edge's shift was taken 0.04 Å⁻¹ from it, at the nearest point that the sums' meshes hold, which makes it less sure."], "on_the_method": {"caveats": ["A second learned potential, PET-MAD, gives its own expansion, likewise of a structure that it relaxed, by which the gap in r²SCAN+rVV10 moves by +11 and +40 meV, with a slope of +0.117 meV/K. Such potentials' expansions are typically 10 to 20% off measurement, and they often err on which axis expands more."]}}, "run_times": {"this_calculation": ["Our DFT code, r²SCAN single point (12 atoms, 81 k-points): 8 s on 4 vCPUs (AMD EPYC).", "Our DFT code, r²SCAN DFPT permittivity and Born charges with their ground state (12 atoms, 81 k-points, 81-point k-mesh for the density and further k-points of its own for the field's response): 76 s on 16 vCPUs (Intel Xeon).", "The learned potential PET-OMAD, relaxation, and quasi-harmonic phonons in supercells (12-atom unit cell): 93 s on 4 vCPUs (AMD EPYC).", "Our DFT code, r²SCAN+rVV10 single point, 7 runs (12 atoms, 120 k-points): 17 to 25 s each on 4 vCPUs, summing to 2.4 min.", "Our DFT code, r²SCAN+rVV10 single point with band energies, 7 runs (12 atoms, bands at 54 k-points): from 6 s to 13 s (both of those: 48 k-points) on 16 vCPUs, summing to 57 s.", "Our DFT code, r²SCAN+rVV10 single point with band energies, 2 runs (12 atoms, 48 k-points, bands at 4 k-points): 18 s each on 4 vCPUs (Intel Xeon).", "The learned potential PET-MAD, relaxation, and quasi-harmonic phonons in supercells (12-atom unit cell): 2.1 min on 4 vCPUs (AMD EPYC)."]}}